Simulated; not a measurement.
{"formula": "C12H6N2O9Re2", "space_group": "P-1", "property": "electric field gradients and quadrupole couplings", "method": {"name": "r²SCAN+rVV10", "program": "dft", "known_error": "In our tests on 74 crystals, 83 quadrupole couplings of various elements lay typically 10% from the measured ones, and within 25% four times in five, though small ones can be far off."}, "notes": ["The gradients are for atoms at rest. Vzz is the tensor's principal value of largest size. A coupling is the size of eQVzz/h, for the isotope's tabulated quadrupole moment Q (Stone, IAEA, INDC(NDS)-0833, 2021). A site's number counts its element's sites in the structure's order. The gradients are calculated with harder PAW data than usual, which can change the gradients at elements other than Re by about a tenth.", "Spin–orbit coupling is left out, which can move the gradients at and beside Re. In our tests it moved some heavy elements' by next to nothing, and Bi's in Bi₂Se₃ by over half.", "Our tests had no ²H, and no ¹⁴N in a molecule. Where water or a CH₃, NH₃ or NH₄ group turns, a measured coupling is an average, and can be far smaller.", "The remaining notes are on the crystal's structure and ground state.", "In a crystal of molecules, the gap in r²SCAN+rVV10 was typically 35 to 45% narrower than by G₀W₀ in our tests."], "caution": "Some of these results are doubtful; see the notes after them.", "structure": {"cell": {"a": 7.688, "b": 8.675, "c": 12.396, "alpha": 101.14, "beta": 90.19, "gamma": 100.89}, "sites": [["Re", "2i", 0.1063, 0.2355, 0.1673], ["Re", "2i", 0.2417, 0.1797, 0.3902], ["C", "2i", -0.0019, 0.1961, 0.4395], ["C", "2i", 0.0178, 0.6133, 0.7365], ["C", "2i", 0.0159, 0.2747, 0.0346], ["C", "2i", 0.0839, 0.9488, 0.8292], ["C", "2i", 0.1548, 0.9492, 0.3287], ["C", "2i", 0.2549, 0.0842, 0.0976], ["C", "2i", 0.3079, 0.4174, 0.4208], ["C", "2i", 0.3362, 0.1475, 0.5263], ["C", "2i", 0.3267, 0.432, 0.1641], ["C", "2i", 0.3901, 0.4123, 0.8442], ["C", "2i", 0.4663, 0.172, 0.3148], ["C", "2i", 0.4695, 0.6883, 0.1442], ["O", "2i", 0.041, 0.6995, 0.0455], ["O", "2i", 0.0892, 0.5263, 0.6796], ["O", "2i", 0.1003, 0.817, 0.2918], ["O", "2i", 0.1429, 0.794, 0.5351], ["O", "2i", 0.1909, 0.0617, 0.8307], ["O", "2i", 0.3405, -0.0056, 0.0594], ["O", "2i", 0.3469, 0.5541, 0.4349], ["O", "2i", 0.3971, 0.1268, 0.6061], ["O", "2i", 0.4043, 0.8293, 0.7311], ["N", "2i", 0.3079, 0.5823, 0.1673], ["N", "2i", 0.499, 0.4281, 0.1502], ["H", "2i", 0.1884, 0.6124, 0.1629], ["H", "2i", 0.3154, 0.3719, 0.7655], ["H", "2i", 0.2969, 0.4133, 0.9103], ["H", "2i", 0.4489, 0.6662, 0.8394], ["H", "2i", 0.4601, 0.7117, 0.061], ["H", "2i", 0.4928, 0.8017, 0.2024]], "relaxed_in": "r²SCAN+rVV10", "starting_structure": "a measured one from the Crystallography Open Database"}, "values": {"sites": {"Re1": {"Vzz_1e21_V_per_m2": 20.4, "asymmetry": 0.11, "Vzz_axis": "towards a neighbouring C", "isotope": "187Re", "quadrupole_coupling_size_MHz": 957, "highest_NQR_line_MHz": 286}, "Re2": {"Vzz_1e21_V_per_m2": 6.65, "asymmetry": 0.08, "Vzz_axis": "towards a neighbouring C", "isotope": "187Re", "quadrupole_coupling_size_MHz": 312, "highest_NQR_line_MHz": 93.5}, "C1": {"Vzz_1e21_V_per_m2": -7.89, "asymmetry": 0.12}, "C2": {"Vzz_1e21_V_per_m2": -7.81, "asymmetry": 0.04}, "C3": {"Vzz_1e21_V_per_m2": -7.01, "asymmetry": 0.06}, "C4": {"Vzz_1e21_V_per_m2": -7.67, "asymmetry": 0.06}, "C5": {"Vzz_1e21_V_per_m2": -7.83, "asymmetry": 0.13}, "C6": {"Vzz_1e21_V_per_m2": -7.82, "asymmetry": 0.06}, "C7": {"Vzz_1e21_V_per_m2": -7.89, "asymmetry": 0.12}, "C8": {"Vzz_1e21_V_per_m2": -7.31, "asymmetry": 0.01}, "C9": {"Vzz_1e21_V_per_m2": 5.49, "asymmetry": 0.82}, "C10": {"Vzz_1e21_V_per_m2": 3.27, "asymmetry": 0.31}, "C11": {"Vzz_1e21_V_per_m2": -7.82, "asymmetry": 0.12}, "C12": {"Vzz_1e21_V_per_m2": 3.21, "asymmetry": 0.42}, "O1": {"Vzz_1e21_V_per_m2": 1.05, "asymmetry": 0.76, "isotope": "17O", "quadrupole_coupling_size_MHz": 0.65, "highest_NQR_line_MHz": 0.179}, "O2": {"Vzz_1e21_V_per_m2": 1.42, "asymmetry": 0.69, "isotope": "17O", "quadrupole_coupling_size_MHz": 0.881, "highest_NQR_line_MHz": 0.245}, "O3": {"Vzz_1e21_V_per_m2": 2.4, "asymmetry": 0.15, "isotope": "17O", "quadrupole_coupling_size_MHz": 1.48, "highest_NQR_line_MHz": 0.443}, "O4": {"Vzz_1e21_V_per_m2": 2.54, "asymmetry": 0.48, "isotope": "17O", "quadrupole_coupling_size_MHz": 1.57, "highest_NQR_line_MHz": 0.452}, "O5": {"Vzz_1e21_V_per_m2": 0.89, "asymmetry": 0.52, "isotope": "17O", "quadrupole_coupling_size_MHz": 0.551, "highest_NQR_line_MHz": 0.158}, "O6": {"Vzz_1e21_V_per_m2": 1.7, "asymmetry": 0.73, "isotope": "17O", "quadrupole_coupling_size_MHz": 1.05, "highest_NQR_line_MHz": 0.29}, "O7": {"Vzz_1e21_V_per_m2": 2.56, "asymmetry": 0.39, "isotope": "17O", "quadrupole_coupling_size_MHz": 1.59, "highest_NQR_line_MHz": 0.462}, "O8": {"Vzz_1e21_V_per_m2": 0.37, "asymmetry": 0.76, "isotope": "17O", "quadrupole_coupling_size_MHz": 0.23, "highest_NQR_line_MHz": 0.063}, "O9": {"Vzz_1e21_V_per_m2": 2.06, "asymmetry": 0.13, "isotope": "17O", "quadrupole_coupling_size_MHz": 1.27, "highest_NQR_line_MHz": 0.381}, "N1": {"Vzz_1e21_V_per_m2": -7.56, "asymmetry": 0.29, "isotope": "14N", "quadrupole_coupling_size_MHz": 3.74, "highest_NQR_line_MHz": 3.08}, "N2": {"Vzz_1e21_V_per_m2": -8.19, "asymmetry": 0.22, "isotope": "14N", "quadrupole_coupling_size_MHz": 4.05, "highest_NQR_line_MHz": 3.26}, "H1": {"Vzz_1e21_V_per_m2": 3.59, "asymmetry": 0.17, "isotope": "2H", "quadrupole_coupling_size_MHz": 0.248, "highest_NQR_line_MHz": 0.197}, "H2": {"Vzz_1e21_V_per_m2": 2.59, "asymmetry": 0.05, "isotope": "2H", "quadrupole_coupling_size_MHz": 0.179, "highest_NQR_line_MHz": 0.136}, "H3": {"Vzz_1e21_V_per_m2": 2.66, "asymmetry": 0.04, "isotope": "2H", "quadrupole_coupling_size_MHz": 0.184, "highest_NQR_line_MHz": 0.14}, "H4": {"Vzz_1e21_V_per_m2": 3.64, "asymmetry": 0.17, "isotope": "2H", "quadrupole_coupling_size_MHz": 0.251, "highest_NQR_line_MHz": 0.199}, "H5": {"Vzz_1e21_V_per_m2": 2.6, "asymmetry": 0.06, "isotope": "2H", "quadrupole_coupling_size_MHz": 0.18, "highest_NQR_line_MHz": 0.137}, "H6": {"Vzz_1e21_V_per_m2": 2.68, "asymmetry": 0.04, "isotope": "2H", "quadrupole_coupling_size_MHz": 0.185, "highest_NQR_line_MHz": 0.141}}}, "ground_state": {"method": "r²SCAN+rVV10", "program": "dft", "energy_above_hull_meV_per_atom": 275, "magnetic_order": "none"}, "notes_on_the_results": {"notes": ["By Löwdin's projections, Re1's d orbitals hold 5.96 electrons, and dxy + dx²−y² − (dxz + dyz)/2 − dz² is −0.10, with z along the axis of Vzz; Re2's d orbitals hold 5.99 electrons, and dxy + dx²−y² − (dxz + dyz)/2 − dz² is −0.18, with z along the axis of Vzz. These counts move charge from anions to cations, so they compare only between sites with like neighbours, and to about 0.03 electron. A positive imbalance makes Vzz more positive, but uneven p orbitals, which aren't counted, often outweigh it.", "Where the asymmetry is near 1, Vzz's sign and axis say little.", "The remaining notes are on the crystal's structure and ground state.", "Its volume ends 7% smaller than in the measured structure from which it began. The calculation leaves out thermal and zero-point expansion."]}, "run_times": {"this_property": ["r²SCAN+rVV10 single point with electric field gradients (62 atoms, 60 k-points, 800 eV cutoff): 3.0 min on 16 vCPUs (Intel Xeon).", "r²SCAN+rVV10 single point (62 atoms, 60 k-points): 84 s on 16 vCPUs (Intel Xeon).", "Together these used 70 vCPU-minutes."]}}